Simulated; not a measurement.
{"formula": "ZrRhCu2", "space_group": "I4/mmm", "property": "orbital make-up of the electronic states", "method": {"name": "r²SCAN, with Löwdin's projections of the states", "program": "our DFT code", "known_error": "In our tests on 61 crystals, our DFT code and VASP agreed within 0.05 eV on a centre and 1 point on a share nine times in ten, but another choice of orbitals often changes a share by 10 to 60% of itself, and typically moves a centre by 0.1 eV, or by 0.3 for an early metal's d and 0.7 for a metal's p."}, "notes": ["Our DFT code projects the states on free atoms' orbitals, made orthogonal by Löwdin's method, and our own script averages over energy, so counts and shares are approximate.", "A shell's centre is the mean energy of the middle 80% of its filled states, over all its element's atoms, and its marks are the means around their 10% and 90% points. Its count includes its share of the bonds, so a formally empty shell has one too.", "Energies are from the Fermi level, and states are counted down to −12 eV, or −17 for Zr 4d. A shell may have gaps between its marks, so its centre is a mean and needn't be a level. Weight in a distant band can pull a mark far out, and the centre too.", "Densities of states are of both spins, and are converged to about 5%, except beside narrow peaks and in dips. Those at the Fermi level are averaged over about 0.1 eV, so beside a steep edge they take in its tail."], "caution": "Some of these results are doubtful; see the notes after them.", "values": {"filled_shells": {"Zr 4d": {"electrons_per_atom": 3.1, "centre_eV": -3.31, "lower_mark_eV": -5.4, "upper_mark_eV": -0.9}, "Rh 4d": {"electrons_per_atom": 8.4, "centre_eV": -3.07, "lower_mark_eV": -5.0, "upper_mark_eV": -1.5}, "Cu 3d": {"electrons_per_atom": 9.7, "centre_eV": -3.36, "lower_mark_eV": -4.5, "upper_mark_eV": -2.2}}, "states_at_the_fermi_level_per_eV_per_atom": 0.33, "mean_states_per_eV_per_atom_in_ranges_from_the_fermi_level": {"−1.5 to 0 eV": 0.45, "−0.3 to 0 eV": 0.34, "0 to 0.3 eV": 0.29, "0 to 1.5 eV": 0.42}, "shares_at_the_fermi_level_percent": {"Zr 4d": 34, "Rh 4d": 14, "Cu 3d": 13, "the rest": 40}, "states_at_the_fermi_level_per_eV_per_atom_of_its_element": {"Zr 4d": 0.45, "Rh 4d": 0.18, "Cu 3d": 0.084}}, "structure": {"cell": {"a": 3.745, "c": 8.239}, "sites": [["Zr", "2a", 0, 0, 0], ["Rh", "2b", 0, 0, 0.5], ["Cu", "4d", 0, 0.5, 0.25]], "relaxed_in": "r²SCAN", "starting_structure": "a calculated one from the Alexandria database"}, "ground_state": {"method": "r²SCAN", "program": "our DFT code", "energy_above_hull_meV_per_atom": 2, "magnetic_order": "none"}, "notes_on_the_results": {"notes": ["Within 1.5 eV of the Fermi level the density of states, per eV and atom and averaged over about 0.1 eV, is highest (1.39) at −1.40 eV. Within 1.5 eV of the Fermi level it is lowest (0.22) at −0.60 eV.", "The rest of the states lies in shells that aren't named, such as most elements' outer s, or in no orbital, as between the atoms. At the Fermi level it is so large that the named shells are a poor description. Most metals' empty p shells aren't projected on, so their neighbours' counts and shares take in part of that weight."]}, "run_times": {"this_property": ["Our DFT code, r²SCAN single point with density of states (4 atoms, 10×10×10 k-mesh, 19×19×19 k-mesh for the density of states): 32 s on 4 vCPUs (AMD EPYC)."]}}